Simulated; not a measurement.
{"formula": "BaCaV2O7", "space_group": "Pnma", "property": "a calculation that gave no result", "of": {"calculation": "a search for hops in a learned potential", "settings": {"ion": "Ca", "by": "interstitial"}}, "method": {"name": "a search for hops in a learned potential, for the crystal as relaxed in r²SCAN", "program": "UPET 0.3.1, and the DFT code"}, "notes": ["The remaining notes are on the crystal's structure and ground state.", "In our tests on thirteen oxides of pentavalent V, the gap in r²SCAN was from 13% narrower than the measured one to 30% wider, and more often wider."], "structure": {"cell": {"a": 15.481, "b": 5.786, "c": 7.418}, "sites": [["Ba", "4c", 0.2131, 0.25, 0.1376], ["Ca", "4c", 0.4463, 0.25, 0.3854], ["V", "4c", 0.1436, 0.25, 0.6615], ["V", "4c", 0.441, 0.25, 0.8051], ["O", "4c", 0.0369, 0.25, 0.559], ["O", "4c", 0.2237, 0.25, 0.5135], ["O", "4c", 0.3522, 0.25, 0.9261], ["O", "8d", 0.0587, 0.5197, 0.1596], ["O", "8d", 0.1545, 0.0164, 0.7969]], "relaxed_in": "r²SCAN", "starting_structure": "a calculated one from the Materials Project"}, "ground_state": {"method": "r²SCAN", "program": "dft", "energy_above_hull_meV_per_atom": 0, "magnetic_order": "none"}, "notes_on_the_results": {"notes": ["No barrier is given for interstitial Ca, since the search in the learned potential failed to reach the saddle of a hop that may decide the barrier, and a second search, in PET-OMat, gave no sound path either. So DFT had no sound path to calculate. The search ran in the learned potential PET-MAD, in a supercell of 88 atoms that repeats every 9.4 Å, with the crystal's lattice held. The interstitial and its saddles were then relaxed again in a cell of 264 atoms (14.8 Å), whose energies are given. The potential has no notion of charge. The interstitial can rest in several forms. Form A is a pair of Ca atoms 3.02 Å apart that share one Ca site. Form B, which is 0.66 eV higher, is at (0.21, 0.54, 0.15), with 6 O at 2.24 to 2.47 Å, 2 V at 2.89 to 2.93 Å and 1 Ba at 2.95 Å (1 atom of Ba has moved 1.3 Å). Energies are counted from the interstitial's lowest form. The interstitial's lowest hops are one from form A to form B, in which 2 atoms move together, by 1.90 and 1.56 Å, with its saddle at 0.68 eV; one from form A to form B, in which 2 atoms move together, by 3.99 and 1.56 Å, at 1.11 eV (1.41 in the smaller cell); one from form B to form B, of 3.94 Å, at 1.17 eV (1.43 in the smaller cell); one from form B to form B, of 4.86 Å, at 1.22 eV; one from form A to form B, in which 2 atoms move together, by 4.30 and 1.66 Å, at 1.37 eV in the smaller cell. A saddle that is given only for the smaller cell couldn't be followed into the larger. Of 19 candidate hops, 10 were followed to a saddle. The search dropped 1 of the 19 beforehand, for lying over about 5 eV halfway or for sliding to another resting place. As the potential relaxes them, without DFT, the hops that it followed to a saddle cross the crystal in the bc plane at 1.11 eV, which is at best an upper limit. That figure doesn't count as a value. Halfway along, and roughly relaxed by the potential in the smaller cell, one hop whose saddle wasn't reached lies at 0.27 eV. The search broke down there, so that is no result. Its band had its highest image at 15.93 eV when given up, which is no result either. The search was then repeated with PET-OMat as the potential. As the potential relaxes them, without DFT, the hops that it followed to a saddle cross the crystal in the bc plane at 0.79 eV, which fails a check and may be far off. That figure doesn't count as a value. Halfway along, and roughly relaxed by the potential in the smaller cell, one hop whose saddle wasn't reached lies at 0.30 eV. The search broke down there, so that is no result. Its band had its highest image at 1.50 eV when given up, which is no result either. Every barrier, place, length and energy here, but the perfect crystal's, comes from structures that the learned potential relaxed and DFT didn't. Fixed settings of the search for hops, unless a run says otherwise: BFGS relaxes the defect's forms to 0.015 eV/Å or for 150 steps, whichever comes first. Each hop is first relaxed halfway along, in up to 5 of the roomiest ways past the atoms in between. Only hops that may bear on a barrier, and a few more, get a band, by one of those ways. Another way gets one only if its middle lies below that band's top, so a lower way can be missed. A band starts with 5 to 9 images between its ends, and has springs of 1 eV/Å² and the improved tangent. FIRE moves it to 0.3 eV/Å or for 25 steps, and then, with its top image climbing and looser limits for the others, to 0.04 eV/Å or for 80 steps. A band that passes a resting place is split there. A top image that hasn't settled is then moved on its own, by BFGS. A hop is given up if its ends relax to other places, if over 0.12 eV/Å is left on its top image, or if an atom jumps over 2.2 Å between images. In a larger cell BFGS relaxes each form and saddle to 0.01 eV/Å or for 110 steps, with a saddle kept from moving along its unstable mode, or along its band if none is found. It counts as lost there if its fastest atom's distance to one of its 4 nearest neighbours changes by over 0.3 Å. Any band still running 120 minutes into the search is stopped, and so is any relaxation at 180 minutes. Fixed settings of the denser bands in PET-MAD: up to 12 hops that still have no saddle, and may decide the easiest path or the barrier that was asked for, get such bands from two starts, and keep the lower. Those have 7 to 35 images between their ends, whatever number the run has set, and springs of 5 eV/Å². FIRE moves them whole for up to 250 steps, and only then do their top images climb, by BFGS. They are given up 220 minutes into the search, and in this potential the search's other two limits on time are 180 minutes longer than usual. Within one search, any second potential only recalculates the energies, with no atom moved, and its figures aren't given here."]}, "run_times": {"this_calculation": ["The learned potential PET-MAD, relaxations and nudged elastic bands for an interstitial's hops, then single points of the smaller cell in PET-OMat (89 atoms, at least 10 paths, minima and saddles relaxed again with 265 atoms): 5.1 h on 16 vCPUs (AMD EPYC).", "The learned potential PET-OMat, relaxations and nudged elastic bands for an interstitial's hops, then single points of the smaller cell in PET-MAD (89 atoms, at least 13 paths, minima and saddles relaxed again with 265 atoms): 4.1 h on 16 vCPUs (AMD EPYC).", "Together these used 147 vCPU-hours."]}}